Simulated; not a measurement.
{"material": "amorphous SiO₂/largely crystalline HfO₂ with an oxide layer of 50% P and 50% Yb, at 3.6×10¹⁴ cations/cm²", "family": "thinner and thicker dipole layers between amorphous silica and largely crystalline hafnia", "design": {"dopant": "P", "codopant": "Yb", "share": 50, "cations": 4}, "added_cations_1e14_per_cm2": {"P": 1.81, "Yb": 1.81}, "method": "Learned potentials made this structure. NEP89 quenched the two films, and PET-MAD relaxed them, and then, with every mass set to 25 u, melted the middle of the stack at 5000 K, held it at 3200 K for 4.5 ps, cooled it to 1400 K in 9 ps and then to 100 K, and relaxed it. r²SCAN in VASP at 420 eV (PAW, Γ point, dipole correction) then relaxed it for up to 12 steps, towards 0.12 eV/Å. Atoms tagged 0 stayed where the potentials put them, and those tagged 2 moved as one body. A threshold shift is the vacuum step of a blank, which is the same stack with a layer of HfO₂, less this stack's. The learned potential is poor for open 4f shells, so it melted Lu in place of Yb, and only the DFT relaxation tells the two apart. There Yb is trivalent, with its 4f electrons held in the core, so their levels are left out of the gap. In trials with P alone, at eight cations a cell, no chain of bonds joined the silica to the hafnia in 3 of 16 cells. The shift of such a cell is that of two separate faces with the oxide between them, and not of a bonded gate stack. Our DFT code has no PAW file of Eu, Gd or Yb with 4f in the core, so VASP calculated these cells. The undoped ones are our DFT code's. The blank's layer has as many cations as this one. What HSE06 adds to the blank is taken from a blank with eight. No cell was tested for whether bonds still join the silica to the hafnia.", "check_against_measurements": "At this dose the method failed its check. With La, Al and Y, mean shifts from the blank were 0.165 V off, where predicting no shift gives 0.166, though the three came out in the measured order. From the stack with no layer, which wasn't the check's zero, they were 0.05 V off. The measured values were interpolated or scaled from other doses, and the other elements and quantities are unchecked at this one. No measured shift was compared for P. No measured shift was compared for Yb.", "limits": "There is no silicon channel, gate metal or fixed charge, and the layer was put at the interface by hand. The potentials have no explicit long-range electrostatics. PET-MAD's energies favour large dipoles more than r²SCAN's do, so it probably exaggerates differences between layers. The slab's free faces can set its gap. The melt's height is fixed by an assumed volume for each oxide, which the added thickness mostly repeats.", "note": "This is one small glass. Its step scatters from glass to glass by 0.6 to 1.2 V, depending on the layer, so only the mean of many is a prediction. A state's shares are of its weight inside VASP's PAW spheres, and another division would give other shares.", "zero_of_the_shifts": "The blank only adds HfO₂ to HfO₂, which should shift nothing, yet its vacuum step lies 0.21 ± 0.05 V from that of the stack with no layer, for an unknown cause. So the zero of these shifts is unsure by about that much, and those from the blank were mostly more negative than the measured ones. This layer's mean shift is negative from the blank and positive from the stack with no layer, so the calculation doesn't show which way it moves a threshold.", "threshold_shift_of_all_cells_V": {"mean": -0.205, "standard_error": 0.078, "cells": 126, "mean_from_the_stack_with_no_layer": 0.014}, "r2SCAN": {"vacuum_step_hafnia_less_silica_eV": -1.451, "slab_gap_eV": 3.548, "highest_filled_state_shares": {"O": 0.85, "Si": 0.0, "Hf": 0.11, "P": 0.0, "Yb": 0.03}, "lowest_empty_state_shares": {"O": 0.23, "Si": 0.0, "Hf": 0.77, "P": 0.0, "Yb": 0.0}, "threshold_shift_V": 0.222, "largest_force_left_eV_per_angstrom": 0.295, "dopants": {"P": {"effective_coordination_number": 3.96, "oxygen_bond_angstrom": 1.533, "share_of_its_oxygens_on_Si": 0.12, "share_of_its_oxygens_on_Hf": 0.62}, "Yb": {"effective_coordination_number": 4.51, "oxygen_bond_angstrom": 2.14, "share_of_its_oxygens_on_Si": 0.3, "share_of_its_oxygens_on_Hf": 0.7}}, "Si_O_Si_bridges": 43, "oxygens_on_one_Si": 10, "O_O_bonds": 0}, "structure_from_the_learned_potentials": {"cell_angstrom": [10.5, 10.5, 28.0], "elements": "O Si Si O O O Si O O O O Si O Si Si O Si Si O O O Si Si O O O O O O O O O Si O O O Si Si O O O Si O O O O Si O Si O Si O O O O Si O O Si Si O O Si Si O O Si O Si O O O Hf O O Hf O O Hf O O O Hf Hf Hf O O Hf O O Hf O O Hf O O O Hf O O O O O O Hf Hf O O O O O O O O O O O Hf Hf O O O O O O Hf Hf O O Hf O O Hf Hf Hf O O O O Hf O Hf Hf Hf P O Yb O O O O P O O Yb O", "tags": "110111100111101011111011101101111001010000000011000001100111110010010000122122112221122122111222111111122111211212221221112122122211222221111221111111111111", "positions_angstrom": [[9.804, 1.452, 10.067], [1.952, 8.213, 9.4], [0.545, 3.571, 8.809], [7.575, 1.352, 15.004], [10.296, 4.296, 9.991], [7.646, 2.468, 12.271], [2.874, 1.938, 10.436], [4.433, 6.752, 5.222], [5.133, 9.379, 5.718], [8.515, 9.694, 10.429], [4.86, 5.517, 9.452], [9.537, 5.461, 10.766], [7.541, 10.372, 12.826], [8.955, 9.348, 6.859], [4.388, 9.068, 11.183], [5.259, 4.156, 5.278], [0.278, 7.712, 11.969], [8.785, 9.717, 12.013], [1.25, 7.934, 13.224], [4.319, 1.515, 9.771], [8.456, 4.895, 11.795], [8.358, 6.497, 8.113], [2.107, 7.833, 14.582], [3.289, 2.527, 11.897], [1.856, 2.795, 9.473], [4.256, 7.725, 7.66], [8.903, 6.478, 9.647], [0.157, 6.14, 11.7], [6.817, 6.023, 8.036], [10.031, 2.471, 14.501], [9.285, 8.239, 12.41], [6.608, 6.685, 14.568], [5.642, 0.584, 9.41], [9.848, 2.943, 7.835], [9.446, 10.3, 8.073], [4.011, 10.176, 12.326], [4.066, 5.213, 5.656], [0.316, 1.187, 11.304], [5.896, 3.523, 7.689], [5.955, 1.586, 5.763], [10.474, 4.151, 5.546], [6.244, 3.152, 6.143], [1.408, 8.662, 7.896], [2.59, 8.597, 5.655], [10.284, 9.016, 5.934], [8.441, 7.936, 7.433], [7.154, 3.942, 11.632], [10.105, 0.138, 12.297], [6.064, 0.06, 6.377], [7.864, 3.404, 5.956], [1.165, 8.214, 6.363], [2.559, 4.74, 5.209], [1.379, 4.453, 7.712], [7.218, 1.128, 9.364], [1.792, 0.73, 10.832], [1.242, 4.994, 6.16], [0.971, 6.608, 6.192], [2.481, 6.665, 9.226], [7.19, 1.356, 13.389], [8.703, 0.433, 9.399], [5.629, 9.789, 10.378], [6.896, 3.993, 9.996], [9.262, 3.897, 6.621], [3.867, 6.323, 8.449], [3.217, 9.005, 10.027], [5.434, 0.229, 7.877], [4.122, 8.143, 6.062], [0.789, 8.342, 10.548], [6.134, 4.733, 8.75], [9.126, 5.378, 7.262], [7.634, 10.082, 6.22], [3.843, 5.244, 7.256], [4.298, 2.733, 18.035], [5.529, 7.784, 20.974], [5.527, 0.008, 20.781], [1.628, 4.532, 18.66], [9.028, 7.784, 20.973], [7.28, 5.298, 22.736], [1.831, 7.644, 17.923], [0.441, 0.556, 16.599], [9.031, 0.007, 20.782], [0.278, 2.857, 22.786], [9.028, 4.005, 22.363], [8.918, 7.453, 18.358], [7.063, 0.084, 16.796], [3.777, 5.298, 22.736], [9.026, 2.533, 20.973], [5.358, 5.818, 18.534], [3.777, 8.106, 22.788], [7.278, 2.856, 22.791], [10.001, 0.111, 18.304], [0.366, 1.501, 19.251], [8.272, 9.267, 18.034], [9.03, 9.254, 22.364], [0.279, 8.106, 22.787], [0.279, 0.049, 22.738], [5.929, 4.532, 12.443], [2.786, 4.647, 15.522], [2.666, 3.233, 17.048], [5.611, 4.229, 17.375], [7.214, 6.584, 19.132], [2.791, 9.499, 17.71], [0.486, 6.343, 18.984], [0.277, 5.299, 22.736], [2.029, 4.004, 22.362], [3.738, 1.248, 13.36], [2.438, 5.779, 17.245], [8.236, 6.956, 16.545], [7.278, 0.047, 22.738], [3.877, 1.121, 19.142], [7.821, 3.965, 15.783], [9.03, 5.258, 20.778], [0.49, 2.573, 12.211], [2.029, 0.007, 20.781], [5.529, 5.258, 20.78], [5.529, 2.533, 20.975], [5.665, 9.732, 17.927], [5.529, 4.005, 22.363], [7.278, 6.669, 21.262], [6.923, 8.894, 15.644], [5.643, 1.837, 13.672], [5.836, 1.76, 16.994], [2.029, 2.532, 20.973], [1.274, 7.824, 15.998], [3.778, 2.857, 22.789], [3.778, 1.418, 21.264], [6.169, 3.138, 15.531], [7.279, 8.106, 22.79], [2.027, 5.258, 20.78], [2.029, 9.254, 22.364], [4.565, 4.3, 14.876], [3.819, 7.336, 19.044], [0.277, 6.668, 21.262], [5.529, 9.254, 22.364], [0.277, 1.418, 21.263], [2.028, 7.784, 20.971], [3.778, 0.048, 22.739], [3.698, 1.276, 15.477], [1.635, 3.751, 14.143], [2.283, 0.076, 16.002], [0.179, 8.678, 18.497], [7.277, 1.418, 21.264], [3.778, 6.669, 21.262], [4.287, 9.579, 19.11], [6.867, 7.372, 15.888], [1.659, 1.237, 13.972], [9.389, 2.805, 16.472], [5.733, 6.986, 16.884], [3.801, 4.328, 19.127], [3.033, 6.474, 14.489], [0.137, 3.969, 17.626], [0.801, 2.511, 13.737], [2.918, 9.225, 14.71], [4.718, 7.674, 11.887], [5.031, 6.162, 13.288], [8.447, 1.268, 17.66]]}, "structure_after_r2SCAN": {"cell_angstrom": [10.5, 10.5, 28.0], "elements": "O Si Si O O O Si O O O O Si O Si Si O Si Si O O O Si Si O O O O O O O O O Si O O O Si Si O O O Si O O O O Si O Si O Si O O O O Si O O Si Si O O Si Si O O Si O Si O O O Hf O O Hf O O Hf O O O Hf Hf Hf O O Hf O O Hf O O Hf O O O Hf O O O O O O Hf Hf O O O O O O O O O O O Hf Hf O O O O O O Hf Hf O O Hf O O Hf Hf Hf O O O O Hf O Hf Hf Hf P O Yb O O O O P O O Yb O", "tags": "110111100111101011111011101101111001010000000011000001100111110010010000122122112221122122111222111111122111211212221221112122122211222221111221111111111111", "positions_angstrom": [[9.805, 1.514, 10.01], [1.96, 8.268, 9.371], [0.545, 3.571, 8.809], [7.707, 1.594, 14.795], [10.348, 4.383, 9.964], [7.571, 2.452, 12.145], [2.862, 1.952, 10.452], [4.433, 6.752, 5.222], [5.133, 9.379, 5.718], [8.484, 9.796, 10.408], [4.85, 5.509, 9.45], [9.583, 5.523, 10.763], [7.412, 10.403, 12.766], [8.955, 9.348, 6.859], [4.366, 9.222, 11.049], [5.259, 4.156, 5.278], [0.23, 7.88, 11.861], [8.709, 9.825, 11.996], [1.253, 8.351, 12.994], [4.311, 1.576, 9.747], [8.524, 4.906, 11.793], [8.358, 6.497, 8.113], [2.168, 8.505, 14.298], [3.286, 2.548, 11.905], [1.844, 2.781, 9.462], [4.256, 7.725, 7.66], [8.89, 6.504, 9.651], [0.163, 6.285, 11.694], [6.817, 6.023, 8.036], [10.032, 3.175, 14.365], [9.243, 8.349, 12.358], [6.475, 7.121, 14.233], [5.658, 0.679, 9.376], [9.848, 2.943, 7.835], [9.446, 10.3, 8.073], [4.027, 10.35, 12.158], [4.066, 5.213, 5.656], [0.253, 1.296, 11.304], [5.896, 3.523, 7.689], [5.955, 1.586, 5.763], [10.474, 4.151, 5.546], [6.244, 3.152, 6.143], [1.408, 8.662, 7.896], [2.59, 8.597, 5.655], [10.284, 9.016, 5.934], [8.441, 7.936, 7.433], [7.204, 3.987, 11.682], [9.986, 0.306, 12.323], [6.064, 0.06, 6.377], [7.864, 3.404, 5.956], [1.165, 8.214, 6.363], [2.559, 4.74, 5.209], [1.379, 4.453, 7.712], [7.229, 1.235, 9.281], [1.74, 0.791, 10.918], [1.242, 4.994, 6.16], [0.971, 6.608, 6.192], [2.517, 6.718, 9.27], [7.097, 1.403, 13.303], [8.698, 0.502, 9.354], [5.671, 9.866, 10.309], [6.82, 4.074, 10.085], [9.262, 3.897, 6.621], [3.867, 6.323, 8.449], [3.18, 9.17, 9.918], [5.434, 0.229, 7.877], [4.122, 8.143, 6.062], [0.725, 8.434, 10.421], [6.134, 4.733, 8.75], [9.126, 5.378, 7.262], [7.634, 10.082, 6.22], [3.843, 5.244, 7.256], [3.997, 3.096, 17.239], [5.317, 8.436, 20.502], [5.315, 0.659, 20.308], [1.427, 5.093, 18.236], [8.816, 8.435, 20.5], [7.068, 5.949, 22.263], [1.623, 8.212, 17.68], [-0.048, 1.054, 16.353], [8.819, 0.659, 20.309], [0.066, 3.509, 22.313], [8.816, 4.656, 21.89], [8.698, 7.91, 17.991], [6.857, 0.579, 16.455], [3.565, 5.95, 22.263], [8.814, 3.185, 20.5], [5.124, 6.192, 18.1], [3.565, 8.758, 22.315], [7.066, 3.508, 22.318], [9.589, 0.58, 18.154], [0.121, 2.05, 18.808], [7.967, 9.707, 17.716], [8.818, 9.906, 21.892], [0.067, 8.758, 22.315], [0.067, 0.7, 22.266], [6.131, 4.523, 12.78], [2.503, 5.273, 15.122], [2.244, 3.925, 16.552], [5.456, 4.65, 16.912], [6.976, 7.112, 18.712], [2.455, 10.103, 17.565], [0.236, 6.938, 18.617], [0.065, 5.95, 22.263], [1.817, 4.656, 21.89], [3.623, 1.255, 13.396], [2.009, 6.429, 16.781], [8.043, 7.447, 16.185], [7.066, 0.698, 22.265], [3.72, 1.758, 18.683], [7.784, 4.382, 15.495], [8.818, 5.909, 20.306], [0.365, 2.77, 12.046], [1.817, 0.658, 20.308], [5.317, 5.91, 20.307], [5.317, 3.185, 20.503], [5.319, 10.271, 17.418], [5.317, 4.656, 21.89], [7.066, 7.321, 20.79], [6.682, 9.356, 15.311], [5.536, 1.813, 13.645], [5.682, 2.271, 16.362], [1.817, 3.184, 20.5], [1.294, 8.732, 15.687], [3.566, 3.509, 22.316], [3.566, 2.069, 20.791], [6.116, 3.762, 15.031], [7.067, 8.758, 22.317], [1.815, 5.91, 20.307], [1.817, 9.906, 21.891], [4.293, 4.78, 14.614], [3.582, 7.817, 18.63], [0.065, 7.32, 20.789], [5.317, 9.906, 21.892], [0.065, 2.07, 20.79], [1.816, 8.436, 20.499], [3.566, 0.7, 22.266], [3.305, 1.726, 15.716], [1.607, 4.273, 13.637], [1.773, 0.501, 15.86], [-0.09, 9.229, 18.093], [7.065, 2.07, 20.792], [3.566, 7.321, 20.789], [4.081, 10.198, 18.728], [6.668, 7.848, 15.549], [1.536, 1.725, 13.927], [9.254, 3.159, 16.331], [5.522, 7.414, 16.495], [3.572, 4.787, 18.501], [3.08, 7.15, 14.301], [-0.196, 4.509, 17.482], [0.741, 3.004, 13.535], [2.854, 9.987, 14.357], [4.634, 7.781, 11.669], [4.958, 6.347, 13.081], [8.048, 1.768, 17.576]]}, "run_times": ["melt and quench of 2 cells with the learned potential PET-MAD, 64 runs (156 atoms): 1,892 to 5,159 s each on 4 vCPUs (AMD EPYC, Intel Xeon).", "r²SCAN relaxation in VASP, 128 runs (156 atoms): 728 to 9,802 s each on 16 vCPUs (AMD EPYC, Intel Xeon).", "HSE06 single point in VASP, 4 runs (156 atoms): 1,035 to 1,265 s each on 16 vCPUs (AMD EPYC, Intel Xeon)."]}